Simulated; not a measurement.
{"formula": "Y4C7", "space_group": "P2_1/c", "property": "Seebeck coefficient against doping and temperature", "of": {"carriers": "holes"}, "method": {"name": "Boltzmann equation at a constant relaxation time, on HSE06's bands with spin–orbit coupling, as our own script fitted them to its levels and r²SCAN's", "program": "The DFT code and BoltzTraP2 26.3.1", "known_error": "In our tests on 16 doped crystals with gaps under 1 eV in r²SCAN, it missed 66 measured coefficients by 20 μV/K in the median, and nine in ten by under 70. Our checks add no k-points between the lines that a note describes, so a value can occasionally be off by several times what they show, above all where many bands cross near an edge, as in a supercell."}, "notes": ["Each mass is that of one parabolic band with as many holes and the same conductivity or Seebeck coefficient. Those are of the holes alone, and count the undoped crystal's own among them.", "The values without an axis are for grains of all orientations side by side. In so low a symmetry the axes are the conductivity's principal ones, which are found anew at each doping and temperature.", "While one sign of carrier conducts, the coefficient depends on how the relaxation time changes with energy, and not on its length. The second set of values has scattering in proportion to the density of states, which in doped crystals missed measurements by more, nearly always falling short, and sometimes had the wrong sign.", "Doping only moves the Fermi level in the static crystal's bands, which is crude at 10²¹ per cm³. Phonon drag and polarons are left out, and whether the crystal can be so doped or so heated isn't calculated.", "The remaining notes are on the crystal's structure and ground state.", "In an intermetallic compound, boride, carbide or silicide of a transition metal, the gap in r²SCAN can be too wide as well as too narrow."], "caution": "Some of these results are doubtful; see the notes after them.", "structure": {"cell": {"a": 3.708, "b": 12.607, "c": 13.778, "beta": 98.74}, "sites": [["Y", "4e", 0.1247, 0.0392, 0.3817], ["Y", "4e", 0.1326, 0.1959, 0.7896], ["Y", "4e", 0.2642, 0.7373, 0.4924], ["Y", "4e", 0.3008, 0.015, 0.1077], ["C", "4e", 0.1674, 0.6405, 0.3243], ["C", "4e", 0.2084, 0.1169, 0.95], ["C", "4e", 0.2456, 0.1101, 0.5484], ["C", "4e", 0.3033, 0.6515, 0.243], ["C", "4e", 0.3749, 0.671, 0.1521], ["C", "4e", 0.4099, 0.5837, 0.7714], ["C", "4e", 0.4147, 0.1043, 0.6396]], "relaxed_in": "r²SCAN", "starting_structure": "a calculated one from the Materials Project"}, "values": {"net_doping_per_cm3": [1e+18, 1e+19, 1e+20, 1e+21], "seebeck_coefficient_microvolt_per_K": {"300 K": [461, 272, 133, 43], "600 K": [601, 405, 225, 92], "900 K": [650, 482, 291, 130]}, "seebeck_coefficient_with_scattering_by_density_of_states_microvolt_per_K": {"300 K": [376, 186, 50, -18], "600 K": [492, 296, 122, 4], "900 K": [558, 372, 184, 33]}, "seebeck_coefficient_by_axis_microvolt_per_K": {"best conducting": {"300 K": [458, 268, 122, 59], "600 K": [580, 384, 202, 113], "900 K": [633, 453, 319, 149]}, "second": {"300 K": [442, 253, 160, 22], "600 K": [638, 442, 256, 61], "900 K": [666, 512, 262, 100]}, "third": {"300 K": [495, 306, 124, 44], "600 K": [592, 397, 222, 96], "900 K": [652, 480, 291, 133]}}, "conductivity_over_relaxation_time_1e18_per_ohm_m_s": {"300 K": [0.041, 0.4, 3.4, 23], "600 K": [0.032, 0.31, 2.9, 20], "900 K": [0.024, 0.23, 2.2, 16]}, "conductivity_over_relaxation_time_by_axis_1e18_per_ohm_m_s": {"best conducting": {"300 K": [0.055, 0.54, 4.5, 27], "600 K": [0.039, 0.39, 3.4, 24], "900 K": [0.027, 0.26, 2.4, 21]}, "second": {"300 K": [0.04, 0.38, 2.9, 22], "600 K": [0.028, 0.28, 2.8, 18], "900 K": [0.026, 0.25, 2.4, 15]}, "third": {"300 K": [0.027, 0.27, 2.9, 19], "600 K": [0.028, 0.27, 2.4, 17], "900 K": [0.021, 0.2, 1.9, 14]}}, "undoped_seebeck_coefficient_microvolt_per_K": {"600 K": 36, "900 K": -27}, "undoped_seebeck_coefficient_with_scattering_by_density_of_states_microvolt_per_K": {"600 K": 570, "900 K": 278}, "undoped_seebeck_coefficient_by_axis_microvolt_per_K": {"best conducting": {"600 K": -311, "900 K": -195}, "second": {"600 K": 410, "900 K": 169}, "third": {"600 K": 132, "900 K": 38}}, "undoped_conductivity_over_relaxation_time_1e18_per_ohm_m_s": {"600 K": 7.1e-05, "900 K": 0.0061}, "undoped_conductivity_over_relaxation_time_by_axis_1e18_per_ohm_m_s": {"best conducting": {"600 K": 8.8e-05, "900 K": 0.0081}, "second": {"600 K": 6.7e-05, "900 K": 0.0054}, "third": {"600 K": 5.7e-05, "900 K": 0.0049}}, "undoped_carriers_of_each_sign_per_cm3": {"600 K": 1200000000000000.0, "900 K": 1.3e+17}, "fermi_level_below_the_valence_band_top_eV": {"300 K": [-0.07, 0.0, 0.08, 0.26], "600 K": [-0.21, -0.09, 0.04, 0.23], "900 K": [-0.4, -0.22, -0.04, 0.19]}, "conductivity_mass_in_electron_masses": {"300 K": [0.69, 0.71, 0.82, 1.2], "600 K": [0.89, 0.9, 0.97, 1.4], "900 K": [1.2, 1.2, 1.3, 1.7]}, "seebeck_mass_in_electron_masses": {"300 K": [0.78, 0.81, 1.1, 1.4], "600 K": [1.2, 1.2, 1.3, 1.6], "900 K": [1.4, 1.4, 1.5, 1.7]}, "highest_power_factor_over_relaxation_time_1e10_W_per_m_K2_s": {"300 K": 7.2, "600 K": 19, "900 K": 29}, "doping_at_that_power_factor_per_cm3": {"300 K": 3e+20, "600 K": 4e+20, "900 K": 6e+20}, "seebeck_coefficient_at_that_power_factor_microvolt_per_K": {"300 K": 95, "600 K": 138, "900 K": 160}, "with_a_coefficient_of_at_least_100_microvolt_per_K": {"highest_power_factor_over_relaxation_time_1e10_W_per_m_K2_s": {"300 K": 7.1}, "doping_at_that_power_factor_per_cm3": {"300 K": 2e+20}, "seebeck_coefficient_at_that_power_factor_microvolt_per_K": {"300 K": 102}}, "gap_of_these_bands_eV": 1.19}, "ground_state": {"method": "r²SCAN", "program": "dft", "energy_above_hull_meV_per_atom": 0, "magnetic_order": "none"}, "notes_on_the_results": {"notes": ["The bands are r²SCAN's, corrected by a fit to HSE06's own levels at 34 k-points. Near the edges the fit misses a point that is left out of it by about 5 meV, on average.", "The bands have a gap of 1.19 eV, against a gap of 0.84 eV in r²SCAN with spin–orbit coupling.", "The sums count the calculated bands' states within 1.2 eV of the band edges, with BoltzTraP2's limit on the Fermi function's argument (fd._FD_XMAX) set to 60. For the second set, our script finds the mean squared velocity at each energy in bins of 0.005 meV, on up to eight randomly shifted k-meshes.", "BoltzTraP2 interpolated the bands from 1,548 k-points that symmetry leaves distinct, and misses further points near the edges by about 1 meV. The crystal's lattice planes lie up to 13.6 Å apart, so each k-point near a band edge was put on a line of 16 across the zone, at right angles to those planes. As a check, the sums were repeated with lines of half as many, and with a Fourier series that is smoother from one line to the next, each time with other random shifts. That changes the given tables of Seebeck coefficients and conductivities by 5% or less, with a coefficient's size taken as at least 86 μV/K and at most 500.", "The undoped crystal's own electrons and holes change the coefficient by 10 μV/K or more up to 10¹⁸ per cm³ at 900 K, and the second set's often at heavier doping and lower temperature too. Those values hang on the gap, and on giving electrons and holes the same relaxation time.", "The undoped values hang on the gap, and the coefficient above all on the assumption that electrons and holes have the same relaxation time. At 900 K the two sets disagree even in its sign, so the bands alone don't settle it. At 600 K they hold only for a perfect crystal, since a real one's defects can outnumber so few carriers. At 300 K so few carriers cross the gap that they aren't given.", "The highest power factor is sought among the dopings of 10¹⁷ to 10²¹ per cm³ that give the coefficient the carriers' own sign, and leave the Fermi level within 0.5 eV of the gap. At 300 K its coefficient is under 100 μV/K in size, so the carriers' own conduction of heat would leave a poor thermoelectric."]}, "run_times": {"this_property": ["r²SCAN+SOC single point with band energies, 12 runs (44 atoms, 32 k-points): from 41 s (bands at 2 k-points) to 2.0 min (bands at 44 k-points) on 16 vCPUs, summing to 18 min.", "Gaussian-process model of a hybrid's correction to the bands, 3 runs: 2 to 4 s each on 4 vCPUs (AMD EPYC), summing to 9 s.", "HSE06+SOC single point with band energies, 5 runs (44 atoms, 6 k-points, bands at 6 k-points, light settings): 2.3 to 2.9 min each on 32 vCPUs (AMD EPYC), summing to 13 min.", "r²SCAN+SOC single point with band energies, 22 runs (44 atoms, 32 k-points, bands at 54 k-points): 86 s to 17 min each on 16 vCPUs (Intel Xeon), summing to 2.1 h.", "BoltzTraP2, band interpolation and Boltzmann transport, 3 runs (44 atoms, 22 bands): from 25 s (832 irreducible k-points) to 49 s (1,548 irreducible k-points) on 4 vCPUs (AMD EPYC), summing to 1.8 min.", "Together these used 45 vCPU-hours."]}}